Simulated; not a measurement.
{"formula": "K2ZnHfO4", "space_group": "I-4", "property": "effective masses", "method": {"name": "r²SCAN without spin–orbit coupling or phonons, as the bare bands' conductivity masses, averaged over each edge's carriers at 300 K", "program": "The DFT code and BoltzTraP2 26.3.1", "known_error": "We have no test on bands as narrow as its holes', whose masses depend strongly on the functional, and whose real carriers often hop as small polarons, while in our tests the electrons' masses of 12 semiconductors were 8% off HSE06's."}, "notes": ["A carrier's mass is the harmonic mean over directions.", "The distance to the next band is the least at one k-point, among the states within 0.1 eV of the edge.", "Values are capped at 50 mₑ. A heavier mass is only rough, and the interpolation's noise can make it far too light.", "Coordinates of k are in the reciprocal axes of the conventional cell.", "The remaining notes are on the crystal's structure and ground state.", "The gap in r²SCAN is typically 20 to 30% too narrow, by our tests."], "structure": {"cell": {"a": 5.806, "c": 8.06}, "sites": [["K", "2a", 0, 0, 0], ["K", "2c", 0, 0.5, 0.25], ["Zn", "2b", 0, 0, 0.5], ["Hf", "2d", 0, 0.5, 0.75], ["O", "8g", 0.1454, 0.257, 0.6194]], "relaxed_in": "r²SCAN", "starting_structure": "a calculated one from the Alexandria database"}, "values": {"electron_mass_mₑ": 0.5, "electron_masses_by_direction_mₑ": {"in the ab plane": 0.5, "along c": 0.49}, "electron_density_of_states_mass_mₑ": 0.5, "effective_density_of_conduction_states_at_300_K_per_cm3": 8.7e+18, "conduction_bottom_at": "Γ", "distance_to_the_next_conduction_band_eV": 2.65, "hole_mass_mₑ": 3.1, "hole_masses_by_direction_mₑ": {"in the ab plane": 2.1, "along c": "over 50"}, "hole_density_of_states_mass_mₑ": 6.7, "effective_density_of_valence_states_at_300_K_per_cm3": 4.4e+20, "valence_top_at": "zone-boundary point k = (0.5, 0.5, 0.5)", "distance_to_the_next_valence_band_eV": 0.27}, "ground_state": {"method": "r²SCAN", "program": "dft", "energy_above_hull_meV_per_atom": 55, "magnetic_order": "none"}, "notes_on_the_results": {"notes": ["Holes, whose edge lies at the zone-boundary point k = (0.5, 0.5, 0.5): 2.07 mₑ in the ab plane and 120 along c, with a harmonic mean of 3.07. Their density-of-states mass, with all bands and valleys, is 6.73 mₑ. At the edge's own wavevector, the next band lies 0.40 eV lower. Among the states within 0.1 eV of the edge, that vertical distance falls to about 0.27 eV."]}, "run_times": {"this_property": ["r²SCAN single point with band energies, 2 runs (8 atoms, 4×4×4 k-mesh): 8 s (bands at 15 k-points) and 25 s (bands at 52 k-points) on 4 vCPUs (Intel Xeon).", "r²SCAN single point with band energies, 4 runs (8 atoms, 4×4×4 k-mesh): from 8 s (bands at 252 k-points) to 20 s (bands at 320 k-points) on 16 vCPUs (Intel Xeon), summing to 50 s.", "BoltzTraP2, band interpolation and Boltzmann transport (8 atoms, 4 bands, 510 irreducible k-points): 22 s on 4 vCPUs (AMD EPYC).", "Together these used 17 vCPU-minutes."]}}